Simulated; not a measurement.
{"formula": "TlBiS2", "space_group": "R-3m", "property": "relaxed structure and ground state", "method": {"name": "revPBE+D3", "program": "dft", "in_general": "The crystal is relaxed with density functional theory in a plane-wave PAW code, using revPBE+D3, with spin. That is revPBE, a GGA functional, with the D3(BJ) correction for dispersion forces. DFT starts from a learned potential's guess (PET-MAD or PET-OMat) where that lies near the starting structure, and from the starting structure too where the guess goes far. A few collinear magnetic orders are tried wherever a moment survives, and the relaxation keeps the starting symmetry unless such an order lowers it. All this is at 0 K, for perfectly ordered crystals, without zero-point energy, spin–orbit coupling or a Hubbard U.", "caveats": ["Spin–orbit coupling, which is left out, may narrow or close this gap. In our tests on 266 insulators with bismuth, pooled over methods from PBE and r²SCAN to hybrids and G₀W₀, it took 0.45 eV off the gap in the median, and up to 1.7."]}, "values": {"volume_Å3_per_atom": 26.49, "density_g_per_cm3": 7.48, "formation_energy_eV_per_atom": -0.5, "band_gap_eV": 0.46, "least_direct_gap_eV": 0.46, "magnetic_order": "none"}, "structure": {"cell": {"a": 4.076, "c": 22.097}, "sites": [["Tl", "3a", 0, 0, 0], ["Bi", "3b", 0, 0, 0.5], ["S", "6c", 0, 0, 0.2378]], "relaxed_in": "revPBE+D3", "starting_structure": "a measured one from the Crystallography Open Database", "before_relaxation": {"space_group": "R-3m", "cell": {"a": 4.104, "c": 21.872}, "sites": [["Tl", "3a", 0, 0, 0], ["Bi", "3b", 0, 0, 0.5], ["S", "6c", 0, 0, 0.2376]]}}, "measured": ["Measured at 295 K: a = 4.104 Å and c = 21.872 Å (Teske and Bensch, Acta Crystallographica E, 2006; COD 2209681). The relaxed volume is 0.3% smaller. In the measured cell, the relaxed fractional coordinates put every atom within 0.01 Å of its measured place."], "notes_on_the_results": {"notes": ["Relaxed TlBiS₂: space group R-3m, 4 atoms in the primitive cell, 26.49 Å³ per atom, 7.48 g/cm³", "Neighbours: Tl has 6 S at 3.16 Å [TlS₆ octahedron, angles 80 to 100°]. Bi has 6 S at 2.83 Å [BiS₆ octahedron]. S has 3 Bi at 2.83 Å and 3 Tl at 3.16 Å.", "Formation energy: −0.500 eV per atom, from hcp Tl (space group P6_3/mmc), rhombohedral Bi (space group R-3m) and orthorhombic S₈ (space group Fddd).", "Magnetism: no moments survive from a start with parallel spins.", "Band gap (revPBE+D3): 0.46 eV, direct, at Γ. Spin–orbit coupling, which is left out, may narrow or close this gap. In our tests on 266 insulators with bismuth, pooled over methods from PBE and r²SCAN to hybrids and G₀W₀, it took 0.45 eV off the gap in the median, and up to 1.7."]}, "run_times": {"this_calculation": ["revPBE+D3 single point (4 atoms, 100 k-points, spin-polarised): 3 s on 4 vCPUs (AMD EPYC).", "revPBE+D3 relaxation, 2 runs (4 atoms): 4 s (196 k-points, 7 steps) and 5 s (392 k-points, 5 steps) on 4 vCPUs (AMD EPYC).", "revPBE+D3 single point with band energies, 2 runs (4 atoms, 256 k-points): 3 s (bands at 14 k-points) and 4 s (bands at 150 k-points) on 4 vCPUs (AMD EPYC).", "s-dftd3, D3 dispersion energies at several volumes (4 atoms): 1 s on 4 vCPUs (Intel Xeon).", "Together these used 80 vCPU-seconds."]}}